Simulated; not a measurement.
{"formula": "BaSi6N8", "space_group": "Imm2", "property": "doping limits", "method": {"name": "r²SCAN supercells of the charged native defects, at one k-point, corrected for their size, and set against HSE06's band edges", "program": "VASP 6.6.1, with our DFT code for the band edges and the permittivity, and pydefect 0.10.1 for the correction", "known_error": "Where two crystals' limits differed by 0.75 eV or more, the one with the lower value had reached the higher measured carrier density in 26 of 26 p-type pairs, mostly against three oxides, and 36 of 47 n-type ones, and in wide gaps the limits can be too hopeful by 0.7 eV or more."}, "notes": ["The limits are from vacancies of Ba, Si and N; interstitial Ba, Si and N; the antisites Ba on Si, Ba on N, Si on Ba, Si on N, N on Ba and N on Si. Net charges are in brackets, with any spin. The elements' usual charges are no guide here, so each is taken with its electrons paired at growing charges of both signs, up to one that is too great for it, and beyond 4 only as far as its ions' full charges lead. One that involves only Ba keeps its usual charge, though. Unpaired electrons are tried where one of those states has a level for them. A listed state needn't be the defect's stable one anywhere in the gap, and at a high charge may include carriers that the host traps beside it. A defect that rebuilds its bonds in a way that wasn't calculated may cost less, which would make a limit too hopeful. The supercell has 90 atoms, and its images lie 9.7 Å apart. There, at one mean-value k-point, away from Γ, VASP relaxed 226 defect structures with PBEsol, and then, with r²SCAN, each defect's best at each charge that it held. A relaxation stops, often at its first step in the second functional, once it is predicted to gain under 4 meV more in the first or 8 meV in the second, and that gain is counted. One that runs out of steps may have up to 50 meV left. The size correction (after Kumagai and Oba) uses a static permittivity of 10.2 to 11.1 by axis.", "A limit is the Fermi level at which the first of these native defects costs nothing, and says nothing of whether a dopant dissolves or is shallow.", "The remaining notes are on the crystal's structure and ground state.", "The gap in r²SCAN is typically 20 to 30% too narrow, by our tests."], "structure": {"cell": {"a": 7.938, "b": 9.356, "c": 4.841}, "sites": [["Ba", "2a", 0, 0, 0], ["Si", "4d", 0, 0.3715, 0.4835], ["Si", "8e", 0.2011, 0.3392, 0.9884], ["N", "4c", 0.2154, 0, 0.5445], ["N", "4d", 0, 0.3176, 0.1386], ["N", "8e", 0.1794, 0.2982, 0.6371]], "relaxed_in": "r²SCAN", "starting_structure": "a calculated one from the Materials Project"}, "values": {"host_band_gap_eV": 4.52, "p_type_limit_above_valence_band_eV": 0.57, "n_type_limit_below_conduction_band_eV": 0.05, "growth_for_these_limits": "the best for each doping", "are_only_lower_bounds": true}, "ground_state": {"method": "r²SCAN", "program": "our DFT code", "energy_above_hull_meV_per_atom": 0, "magnetic_order": "none"}, "notes_on_the_results": {"notes": ["Aligned by the mean electrostatic potential, HSE06's valence-band top lies 0.61 eV below r²SCAN's, and its conduction-band bottom 0.14 eV above r²SCAN's, whose gap is 3.77 eV with the supercell's settings. The chemical potentials are bounded by the crystal's competing phases, calculated in our DFT code with r²SCAN at 0 K, and by N₂ at 1000 K and 1 bar, with free energies from CODATA and the NIST-JANAF tables. Any lower form of its own formula is ignored.", "p-type limit: 0.57 eV, counted from the valence-band top into the gap. With the Fermi level there, the N vacancy (+) costs nothing. This is in the growth that favours p-type doping most, with chemical potentials, counted from the elements at 0 K, of −1.29 eV for Ba, −0.48 eV for Si and −1.96 eV for N, in equilibrium with solid BaSi₇N₁₀ from the Materials Project and solid Ba₂Si₅N₈ from the Materials Project.", "In that growth, with the Fermi level at the valence-band top, the formation energies, in the order in which the donors would pin it, are −0.57 eV for the N vacancy (+), −0.64 eV for interstitial Si (4+), −0.23 eV for interstitial Si (3+, spin 1/2), 0.12 eV for the N vacancy (3+), 0.70 eV for Ba on N (5+), 0.70 eV for Si on N (5+), 1.18 eV for Ba on N (4+, spin 1/2), 1.30 eV for Si on N (4+, spin 1/2), 0.67 eV for the N vacancy (2+, spin 1/2), 0.92 eV for interstitial Si (2+), 1.43 eV for Si on N (3+), 1.87 eV for Si on N (2+, spin 1/2), 2.06 eV for interstitial Ba (2+), 3.41 eV for Ba on N (3+), 3.71 eV for interstitial N (3+), 6.27 eV for Ba on Si (4+, spin 1), 3.25 eV for Si on Ba (2+), 6.59 eV for the Si vacancy (4+), 5.35 eV for Ba on Si (3+, spin 3/2), 3.73 eV for Ba on N (2+, spin 1/2), 3.99 eV for interstitial N (2+, spin 1/2), 4.21 eV for Ba on Si (2+, spin 1), 7.12 eV for the Si vacancy (3+, spin 1/2), 3.26 eV for interstitial Si (+, spin 1/2), 3.59 eV for Si on N (+), 3.85 eV for Si on Ba (+, spin 1/2), 4.66 eV for Ba on Si (+, spin 1/2), 4.92 eV for interstitial N (+), 9.97 eV for the Si vacancy (2+), 5.28 eV for interstitial Ba (+, spin 1/2), 6.18 eV for Ba on N (+), 7.21 eV for the Si vacancy (+, spin 1/2), 7.48 eV for N on Si (+) and 9.16 eV for N on Ba (+). Where a defect costs more at a greater charge, by these energies it never takes that charge with the Fermi level in the gap. Around the N vacancy (+), its 2 nearest Si (at first 1.67 Å away) move about 0.1 Å inwards.", "n-type limit: 0.05 eV, counted from the conduction-band bottom into the gap. With the Fermi level there, interstitial N (−) and the Ba vacancy (2−) cost nothing. The mean of this limit and that from DD-RSH-CAM's edge is too near zero to tell whether n-type doping is hindered. This is in the growth that favours n-type doping most, with chemical potentials, counted from the elements at 0 K, of −1.35 eV for Ba, −0.01 eV for Si and −2.30 eV for N, in equilibrium with solid BaSi₂ from the Materials Project.", "In that growth, with the Fermi level at the conduction-band bottom, the formation energies, in the order in which the acceptors would pin it, are −0.05 eV for interstitial N (−), −0.11 eV for the Ba vacancy (2−), 0.58 eV for the Si vacancy (4−), 0.70 eV for interstitial N (3−), 0.88 eV for the Si vacancy (3−, spin 1/2), 1.41 eV for the N vacancy (3−), 1.23 eV for interstitial N (2−, spin 1/2), 1.39 eV for the N vacancy (2−, spin 1/2), 3.59 eV for Si on Ba (4−, spin 1), 2.48 eV for the Si vacancy (2−), 4.03 eV for Si on N (3−), 2.75 eV for Ba on Si (2−), 4.49 eV for N on Si (3−), 4.55 eV for N on Ba (3−), 1.66 eV for the N vacancy (−), 3.60 eV for Si on Ba (2−), 5.44 eV for interstitial Si (2−), 5.71 eV for N on Ba (2−, spin 1/2), 8.57 eV for Ba on N (3−), 5.74 eV for N on Si (2−, spin 1/2), 2.88 eV for Si on N (−), 3.03 eV for Si on Ba (−, spin 1/2), 3.91 eV for the Ba vacancy (−, spin 1/2), 3.99 eV for Ba on Si (−, spin 1/2), 8.44 eV for Ba on N (2−, spin 1/2), 5.07 eV for the Si vacancy (−, spin 1/2), 6.04 eV for interstitial Si (−, spin 1/2), 7.35 eV for N on Si (−), 7.91 eV for N on Ba (−) and 9.04 eV for Ba on N (−). Where a defect costs more at a greater charge, by these energies it never takes that charge with the Fermi level in the gap. For N on Ba (5−) there is only a rough estimate from PBEsol, by which it would pin the Fermi level later. Interstitial N (−) has 2 Si at 1.61 Å.", "HSE06 often falls short in a gap this wide. DD-RSH-CAM, a hybrid whose exact exchange follows the crystal's screening in r²SCAN, puts the band edges 5.4 eV apart, by our DFT code and without spin–orbit coupling. With its edges in place of HSE06's, the same defects would give a p-type limit of 1.07 eV and an n-type limit of 0.43 eV. In our tests on four oxides and nitrides, published n-type limits lay within about 0.2 eV of DD-RSH-CAM's, and three p-type ones between the two hybrids'.", "Ba on Si (5+), Si on Ba (4+), Si on Ba (3+), Si on N (7+), Si on N (6+), N on Ba (3+), N on Ba (2+), N on Si (3+) and N on Si (2+) are left out, since each doesn't hold that charge here, and takes electrons from the valence band or from distant atoms. Interstitial Si (4−), interstitial Si (3−), Ba on Si (4−), Ba on Si (3−), Si on Ba (3−), Si on N (2−), N on Si (5−) and N on Si (4−) are left out, since each doesn't hold that charge here, and gives electrons to the conduction band or to distant atoms. Whether a defect holds a charge was tested only in PBEsol or r²SCAN, so a state that is left out might be held with the Fermi level between r²SCAN's band edge and HSE06's. Both limits lie beyond r²SCAN's own band edges, so such a state could pin the Fermi level sooner. A hole or an electron in a wide orbital that is made of a band's own states is taken to move with that band's edge from r²SCAN to HSE06. The formation energies above include that change, which is 2.45 eV for the Si vacancy (2+), 1.84 eV for Ba on Si (4+, spin 1), 1.22 eV for Ba on Si (3+, spin 3/2) and 0.61 eV for the Ba vacancy (−, spin 1/2).", "A self-trapped electron in the perfect crystal, which isn't counted here, costs nothing with the Fermi level perhaps 0.38 eV below the conduction-band bottom, so by this method it pins the Fermi level there first."]}, "run_times": {"this_property": ["Our DFT code, r²SCAN single point (15 atoms, 45 k-points): 5 s on 4 vCPUs (AMD EPYC).", "Our DFT code, HSE06 single point with band energies (15 atoms, 32 k-points, bands at 2 k-points): 37 s on 16 vCPUs (AMD EPYC).", "Our DFT code, r²SCAN single point with band energies (15 atoms, 135 k-points, bands at 4 k-points): 9 s on 4 vCPUs (AMD EPYC).", "Our DFT code, r²SCAN DFPT Γ-point phonons, permittivity and Born charges with their ground state (15 atoms, 45 k-points, further k-points of its own for the field's response): 22 s on 16 vCPUs (AMD EPYC).", "pydefect, finite-size charge corrections, 294 runs: 2 to 5 s each on 4 vCPUs, summing to 15 min.", "Our DFT code, r²SCAN DFPT permittivity and Born charges with their ground state (15 atoms, 45 k-points, further k-points of its own for the field's response): 8 s on 16 vCPUs (AMD EPYC).", "Our DFT code, RPA@r²SCAN dielectric matrix at one q-point with its ground state (15 atoms, 3 k-points, 750 empty bands, 150 eV screening cutoff): 14 s on 16 vCPUs (AMD EPYC).", "Our DFT code, DD-RSH-CAM single point (15 atoms, 32 k-points): 24 s on 16 vCPUs (AMD EPYC).", "Our DFT code, DD-RSH-CAM's screened stand-in single point with band energies (15 atoms, 32 k-points, bands at 2 k-points): 42 s on 16 vCPUs (AMD EPYC).", "Its runs, timed or not, include those on the perfect crystal, and any on an element, but not those behind its hull of competing phases."]}}